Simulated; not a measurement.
{"formula": "Sr2InTaO6", "space_group": "Fm-3m", "property": "relaxed structure and formation energy", "method": {"name": "r²SCAN", "program": "dft", "known_error": "On oxides and halides in our tests, it missed measured formation enthalpies by 0.07 eV per atom and volumes by 1% on average. Its competing phases and elements may have used any of our builds. Put on one zero, their energies agreed within 0.13 meV per atom in nine of ten, but about one magnetic run in fifty ended in another state."}, "notes": ["The values with spin–orbit coupling rest on a further run, with no atom moved. All the others leave it out.", "The hull is built from a list of measured and predicted phases of these elements, in the same method. Most of those were relaxed by a learned potential and then loosely by DFT, which in a few left the potential's cell as it was.", "In our tests the cohesive energies of 22 transition metals missed by 0.4 eV per atom on average, and a compound carries its elements' errors in proportion.", "In a wide-gap oxide of Ti, V, Nb, Ta, Mo or W, the gap in r²SCAN is typically 0 to 15% below the measured edge of absorption, by our tests.", "With spin–orbit coupling a gap in r²SCAN is usually too narrow, so it needn't be nearer the real one than the gap without."], "caution": "Some of these results are doubtful; see the notes after them.", "structure": {"cell": {"a": 8.174}, "sites": [["Sr", "8c", 0.25, 0.25, 0.25], ["In", "4a", 0, 0, 0], ["Ta", "4b", 0.5, 0.5, 0.5], ["O", "24e", 0.2589, 0, 0]], "relaxed_in": "r²SCAN", "before_relaxation": {"source": "a calculated one from the Materials Project", "space_group": "Fm-3m", "cell": {"a": 8.261}, "sites": [["Sr", "8c", 0.25, 0.25, 0.25], ["In", "4a", 0, 0, 0], ["Ta", "4b", 0.5, 0.5, 0.5], ["O", "24e", 0.2593, 0, 0]]}}, "values": {"formation_energy_eV_per_atom": -2.939, "energy_above_hull_meV_per_atom": 38, "cohesive_energy_eV_per_atom": 6.04, "band_gap_eV": 4.9, "gap_is_direct": true, "least_direct_gap_eV": 4.9, "density_g_per_cm3": 6.9, "volume_Å3_per_atom": 13.65, "magnetic_order": "none", "formation_energy_with_spin_orbit_eV_per_atom": -2.937, "band_gap_with_spin_orbit_eV": 4.79, "least_direct_gap_with_spin_orbit_eV": 4.79, "dimensions_of_bonding": 3, "is_polar": false, "nearest_neighbours_Å": {"Ta–O": 1.97, "In–O": 2.12, "Sr–O": 2.89}, "neighbours": {"Sr": "12 O at 2.89 Å [SrO₁₂ cuboctahedron]", "In": "6 O at 2.12 Å [InO₆ octahedron]", "Ta": "6 O at 1.97 Å [TaO₆ octahedron]", "O": "1 Ta at 1.97 Å, 1 In at 2.12 Å (Ta–O–In 180°) and 4 Sr at 2.89 Å"}, "shortest_distances_of_other_pairs_Å": {"Sr–In": 3.54, "Sr–Ta": 3.54}, "lowest_mixture_of_other_formulas": [{"formula": "Sr5Ta4O15", "space_group": "P-3c1", "share_of_atoms": 0.4, "formation_energy_eV_per_atom": -3.329, "structure_is_from": "the Materials Project"}, {"formula": "SrIn2O4", "space_group": "Pnma", "share_of_atoms": 0.35, "formation_energy_eV_per_atom": -2.242, "structure_is_from": "the Materials Project"}, {"formula": "Sr4Ta2O9", "space_group": "P2_1/c", "share_of_atoms": 0.25, "formation_energy_eV_per_atom": -3.276, "structure_is_from": "Alexandria"}], "energy_above_that_mixture_meV_per_atom": -4}, "measured": ["Measured on Sr2TaInO6 (P21/c): band gap 3.84 eV (powder, diffuse reflectance).", "Measured: volume 13.84 Å³/atom (diffraction)."], "notes_on_the_results": {"notes": ["A learned potential took the relaxation's first steps, and DFT finished it. Its relaxation looked for no distortion of lower symmetry, except any that an order of spins or orbitals brings. A separate calculation of its harmonic phonons, in the same method, gave an imaginary mode. That may mean that the crystal would distort at 0 K. These values are for the structure as given.", "Through its 12 O, Sr shares faces with 6 Sr, 4 In and 4 Ta, and corners with 12 Sr. Through its 6 O, In shares faces with 8 Sr, and corners with 6 Ta. Through its 6 O, Ta shares faces with 8 Sr, and corners with 6 In.", "The formation energy is relative to fcc Sr (ferromagnetic in r²SCAN, unlike the real metal; the moments lower that metal by about 8 meV per Sr atom), tetragonal In, bcc Ta and O₂ molecules.", "The crystal lies 38 meV per atom above another structure of this formula, a measured one (COD 1544359) in space group P2_1/c. That structure has a formation energy of −2.977 eV per atom and 13.4 Å³ per atom, and is listed with 20 atoms in its primitive cell. On its own mesh of k-points, that structure's gap is 4.8 eV in r²SCAN.", "No moments survive from a start with parallel spins.", "The band gap is direct, at Γ."]}, "run_times": {"relaxation_and_ground_state": ["The learned potential PET-MAD, first guess at the structure, which DFT may not use (10 atoms): 9 s on 4 vCPUs (Intel Xeon).", "r²SCAN single point, 3 runs (10 atoms): from 6 s (4×4×4 k-mesh) to 10 s (4×4×4 k-mesh, spin-polarised) on 4 vCPUs (AMD EPYC), summing to 23 s.", "r²SCAN relaxation (10 atoms, 4×4×4 k-mesh, 2 steps): 5 s on 4 vCPUs (AMD EPYC).", "r²SCAN single point with band energies, 2 runs (10 atoms, 4×4×4 k-mesh): 5 s (bands at 2 k-points) and 8 s (bands at 32 k-points) on 4 vCPUs (AMD EPYC).", "r²SCAN+SOC single point with band energies (10 atoms, 4×4×4 k-mesh, bands at 6 k-points): 12 s on 4 vCPUs (AMD EPYC).", "r²SCAN+SOC single point with band energies (10 atoms, 4×4×4 k-mesh, with a search for the band edges over many further k-points): 7 s on 16 vCPUs (AMD EPYC).", "Together these used 6.0 vCPU-minutes."]}}